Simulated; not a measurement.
{"formula": "CuV2O6", "space_group": "C2/m", "property": "orbital make-up of the electronic states", "method": {"name": "r²SCAN+U (U = 3 eV on Cu and 1 eV on V), with Löwdin's projections of the states", "program": "our DFT code", "known_error": "In our tests on eleven compounds of Cr to Ni, VASP's U, which acts on other orbitals than our DFT code's, gave the d states 1 to 9 points more of the valence edge, in one made the lowest empty state another band's, and moved the d states' centre up by up to 0.4 eV and the anion's p down by up to 0.6 in the five where those were compared, while another choice of orbitals often changes a share by 10 to 60% of itself."}, "notes": ["Our DFT code projects the states on free atoms' orbitals, made orthogonal by Löwdin's method, and our own script averages over energy, so counts and shares are approximate.", "A shell's centre is the mean energy of the middle 80% of its filled states, over all its element's atoms, and its marks are the means around their 10% and 90% points. Its count includes its share of the bonds, so a formally empty shell has one too.", "What a shell has below the lowest energy that is counted, as in the 2s bands of N, O and F, is left out, so its count can be short.", "Energies are from the valence-band top, and states are counted down to −12 eV. A shell may have gaps between its marks, so its centre is a mean and needn't be a level. Weight in a distant band can pull a mark far out, and the centre too.", "The U lowers the filled states of the shell that it acts on and raises the empty ones, so these figures depend on its size.", "The shares of the highest filled and the lowest empty state are means over any states that are degenerate with them. Those within 0.3 eV can differ, since a flatter band nearby can outweigh that state.", "The rest of the states lies in shells that aren't named, such as most elements' outer s, or in no orbital, as between the atoms. Most metals' empty p shells aren't projected on, so their neighbours' counts and shares take in part of that weight.", "The remaining notes are on the crystal's structure and ground state.", "In our tests on ten oxides and oxychlorides of divalent Cu, the gap in r²SCAN with a U missed measured ones by 0.4 eV on average, and was from 1.0 too narrow to 0.4 too wide.", "r²SCAN+U can choose the wrong magnetic order, or give one to a crystal that really has none."], "caution": "The crystal's structure or ground state is in some doubt; see the notes after the results.", "structure": {"cell": {"a": 9.199, "b": 3.511, "c": 6.501, "beta": 109.41}, "sites": [["Cu", "2a", 0, 0, 0], ["V", "4i", 0.1968, 0, 0.6624], ["O", "4i", 0.035, 0, 0.73], ["O", "4i", 0.3042, 0, 0.4291], ["O", "4i", 0.3444, 0, 0.8917]], "relaxed_in": "r²SCAN+U (U = 3 eV on Cu and 1 eV on V)", "starting_structure": "a calculated one from the Alexandria database"}, "values": {"filled_shells": {"Cu 3d": {"electrons_per_atom": 9.1, "centre_eV": -3.23, "lower_mark_eV": -5.0, "upper_mark_eV": -1.2}, "V 3d": {"electrons_per_atom": 2.9, "centre_eV": -3.38, "lower_mark_eV": -5.1, "upper_mark_eV": -1.3}, "O 2p": {"electrons_per_atom": 4.8, "centre_eV": -2.55, "lower_mark_eV": -4.8, "upper_mark_eV": -0.6}}, "shares_within_0.3_eV_of_the_valence_band_top_percent": {"O 2p": 86, "Cu 3d": 10, "V 3d": 3, "the rest": 2}, "shares_within_0.3_eV_of_the_conduction_band_bottom_percent": {"Cu 3d": 57, "V 3d": 20, "O 2p": 17, "the rest": 6}, "shares_of_the_highest_filled_state_percent": {"O 2p": 89, "Cu 3d": 7, "V 3d": 2, "the rest": 1}, "shares_of_the_lowest_empty_state_percent": {"Cu 3d": 49, "V 3d": 30, "O 2p": 16, "the rest": 5}}, "ground_state": {"method": "r²SCAN+U", "program": "our DFT code", "energy_above_hull_meV_per_atom": 1, "magnetic_order": "antiferromagnetic"}, "notes_on_the_results": {"notes": ["The remaining notes are on the crystal's structure and ground state.", "The electrons with a U may settle in several states, and this is the lowest that a search found in this cell."]}, "run_times": {"this_property": ["Our DFT code, r²SCAN+U single point with density of states (18 atoms, 192 k-points, 1,792-point k-mesh for the density of states, spin-polarised): 1.7 min on 16 vCPUs (AMD EPYC)."]}}